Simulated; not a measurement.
{"formula": "CsCd4As3", "space_group": "P4/mmm", "property": "dielectric response", "method": {"name": "r²SCAN perturbation theory for the field, and r²SCAN+rVV10 finite displacements for the vibrations, at 0 K", "program": "dft", "known_error": "In our tests against measurements, in r²SCAN, electronic permittivities of main-group and closed-shell compounds were typically 4% too high (65 crystals), and static ones from 20 to 40 were 16% off (20, mostly measured at room temperature)."}, "notes": ["In our tests on crystals that have gaps under 1.5 eV and no Pb or Bi, the electronic permittivity was up to 40% off.", "The indices and the reflectance, at normal incidence, hold well below the gap and above the vibrations, and the polarisability is by Clausius and Mossotti's relation. A single permittivity is a mean over directions, and the single index and the reflectance follow from the mean electronic permittivity. The principal indices are listed lowest first, and the birefringence is their spread.", "Tensors have x along a and y in the plane of a and b, and a Born tensor is that of the atom at its site's listed position, with a row for each direction of the field. An element's sites are numbered in the structure's order.", "The listed frequencies are harmonic, at Γ and transverse, with each degenerate set given once. Stability away from Γ wasn't calculated."], "caution": "Some of these results are doubtful; see the notes after them.", "structure": {"cell": {"a": 4.498, "c": 10.788}, "sites": [["Cs", "1a", 0, 0, 0], ["Cd", "4i", 0, 0.5, 0.3365], ["As", "1b", 0, 0, 0.5], ["As", "2h", 0.5, 0.5, 0.1981]], "relaxed_in": "r²SCAN+rVV10", "starting_structure": "a measured one from the Crystallography Open Database"}, "values": {"static_permittivity": 22.4, "electronic_permittivity": 10.8, "ionic_permittivity": 11.6, "refractive_index": 3.28, "principal_refractive_indices": [2.92, 3.453, 3.453], "birefringence": 0.533, "reflectance_below_the_gap": 0.284, "electronic_polarisability_Å3_per_formula_unit": 39.9, "static_permittivity_tensor": [[26.6, 0, 0], [0, 26.6, 0], [0, 0, 14.0]], "electronic_permittivity_tensor": [[11.9, 0, 0], [0, 11.9, 0], [0, 0, 8.52]], "born_charges_e": [{"site": "Cs", "mean": 1.69, "tensor": [[1.33, 0, 0], [0, 1.33, 0], [0, 0, 2.41]]}, {"site": "Cd", "mean": 1.98, "tensor": [[2.36, 0, 0], [0, 2.62, 0], [0, 0, 0.97]]}, {"site": "As1", "mean": -3.77, "tensor": [[-4.49, 0, 0], [0, -4.49, 0], [0, 0, -2.33]]}, {"site": "As2", "mean": -2.93, "tensor": [[-3.4, 0, 0], [0, -3.4, 0], [0, 0, -1.98]]}], "infrared_active_frequencies_cm-1": [43, 58, 61, 106, 169, 169, 178], "permittivity_that_each_adds": [0.1, 0.58, 1.37, 8.08, 1.03, 0.09, 0.36], "other_optical_frequencies_cm-1": [42, 68, 85, 90, 92, 167, 187], "highest_polar_longitudinal_frequency_cm-1": 191}, "ground_state": {"method": "r²SCAN+rVV10", "program": "dft", "energy_above_hull_meV_per_atom": 0, "magnetic_order": "none"}, "notes_on_the_results": {"notes": ["The least direct gap is only 0.61 eV in r²SCAN+rVV10, whose gaps are usually too narrow, so the electronic permittivity and the figures that grow with it may be too large. In our tests r²SCAN's ε∞ was 7% above measurement in GaAs, but 29% in Cu₂O, whose band edge has d states.", "Of the 11.6 that the ions add to the mean permittivity, 8.08 comes from the vibration at 106 cm⁻¹ (kinetic energy 70% As and 30% Cd), 1.37 from that at 61 cm⁻¹ (83% Cs) and 1.03 from that at 169 cm⁻¹ (53% As and 47% Cd). The lowest vibration that adds 0.1 or more is at 43 cm⁻¹ (66% Cs, 23% Cd and 12% As), and adds 0.10. The polar vibrations' mean frequency, weighted by what each adds and taken over inverse squares, is 92 cm⁻¹.", "The lowest optical vibration's kinetic energy is 73% Cd and 27% As, and the highest one's 67% As and 33% Cd.", "The structure's symmetry forbids piezoelectricity.", "The remaining notes are on the crystal's structure and ground state.", "An estimate puts this formula's other structure higher. It rests on a stored DFT result in the DFT code's r²SCAN, shifted by a fit to the scale of the DFT code's r²SCAN+rVV10. Only the shift depends on a structure that a learned potential relaxed.", "At its size, the gap in r²SCAN+rVV10 is typically 20 to 40% too narrow, by our tests, and can be under half the real one."]}, "run_times": {"this_property": ["r²SCAN+rVV10 finite-difference Γ-point phonons with their ground state (8 atoms, 196 k-points): 44 s on 16 vCPUs (AMD EPYC).", "r²SCAN DFPT permittivity and Born charges with their ground state (8 atoms, 196 k-points, 768-point k-mesh for the density and further k-points of its own for the field's response): 40 s on 16 vCPUs (AMD EPYC).", "Together these used 22 vCPU-minutes."]}}